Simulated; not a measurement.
{"formula": "BaSrGa3", "space_group": "Cmcm", "property": "surface energy and work function", "of": {"face": "(1 7 0)", "terminations": ["Ga (out of BaGa), with Ba (out of BaGa) at 0.66 Å, Ga at 1.01 Å, Ga at 2.92 Å, Ga (out of BaGa) at 3.10 Å, Sr at 3.53 Å, Ba (out of BaGa) at 3.76 Å and Ga at 3.87 Å beneath it as cut", "Ga (out of BaGa), with Sr at 0.43 Å, Ba (out of BaGa) at 0.66 Å, Ga at 1.01 Å, Ga at 2.93 Å, Ga (out of BaGa) at 3.10 Å, Sr at 3.27 Å, Sr at 3.53 Å, Ba (out of BaGa) at 3.76 Å and Ga at 3.87 Å beneath it as cut"]}, "method": {"name": "r²SCAN on a slab", "program": "dft", "known_error": "In our r²SCAN tests, work functions were 0.2 eV too low on average and up to 0.7 (37 faces of 16 crystals), and five elements' mean surface energies within 21% of measurement; compounds' are untested."}, "notes": ["The surface stress is rough: in our test on one face of a metal, it went from 0.8 to 1.9 N/m with the mesh and the thickness.", "The cut isn't flat, but goes round some atoms.", "The cut breaks 12.5 Ba–Ga (3.45 to 4.11 Å), 12.5 Sr–Ga (3.45 to 3.54 Å) and 10.4 Ba–Ba (4.40 Å) bonds per nm², for the two new faces together.", "The slab's two sides differ, so its energy and stress are their means, and any pair of numbers is in the order of the terminations.", "The slab is bare and stoichiometric. A learned potential (PET-OMat) chose its cut and starting positions, from which r²SCAN relaxed it, with its middle held. A reconstruction may have been missed, and no other thickness was tried."], "caution": "Some of these results are doubtful; see the notes after them.", "values": {"mean_surface_energy_J_per_m2": 0.71, "work_function_eV": [3.02, 2.51], "mean_tensile_surface_stress_averaged_over_directions_N_per_m": 0.2, "outer_atoms_move_out_from_slab_middle_A": [{"Ga": -0.37}, {"Ga": -0.33}]}, "structure": {"cell": {"a": 4.846, "b": 28.187, "c": 4.362}, "sites": [["Ba", "4c", 0, 0.1975, 0.25], ["Sr", "4c", 0, 0.9346, 0.25], ["Ga", "4c", 0, 0.3432, 0.25], ["Ga", "4c", 0, 0.5219, 0.25], ["Ga", "4c", 0, 0.6103, 0.25]], "relaxed_in": "r²SCAN", "starting_structure": "a calculated one from the Alexandria database", "slab": {"atoms": 40, "thickness_A": 12.4, "surface_cell": {"a": 4.36, "b": 22.05, "gamma": 90.0}}}, "ground_state": {"method": "r²SCAN", "program": "dft", "energy_above_hull_meV_per_atom": 20, "magnetic_order": "none"}, "notes_on_the_results": {"notes": ["Those differ slightly, which adds to the error of any difference between the runs, and can by itself fail a check.", "Another cut of this face gives 0.68 J/m²."]}, "run_times": {"this_property": ["The learned potential PET-OMat, first guess at the structure, which DFT may not use (10 atoms): 6 s on 4 vCPUs (AMD EPYC).", "The learned potential PET-OMat, screening and relaxations of candidate slabs, 3 runs (at most 112 atoms): from 1.9 min (1 face) to 4.2 min (15 faces) on 16 vCPUs (AMD EPYC), summing to 8.1 min.", "r²SCAN relaxation in a fixed cell, 4 runs (cell with vacuum): from 14 s (10 atoms, 72 k-points, 4 steps) to 4.8 min (40 atoms, 18 k-points, 9 steps) on 16 vCPUs (Intel Xeon), summing to 9.1 min.", "r²SCAN single point (10 atoms, 156 k-points, cell with vacuum): 80 s on 4 vCPUs (Intel Xeon).", "r²SCAN single point, 6 runs: from 26 s (10 atoms, 819 k-points) to 1.9 min (40 atoms, 36 k-points, cell with vacuum) on 16 vCPUs (Intel Xeon), summing to 7.1 min.", "Together these used 6.5 vCPU-hours.", "These runs were for 4 cuts of its faces together."]}}